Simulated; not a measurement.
{"formula": "V10Mn", "space_group": "C2/m", "property": "surface energy and work function", "of": {"face": "(0 1 0)", "termination": "V10Mn, with V10Mn at 2.09 Å beneath it as cut"}, "method": {"name": "r²SCAN on a slab", "program": "dft", "known_error": "In our r²SCAN tests on four faces of Fe and Ni, work functions were 0.25 to 1.0 eV too low, and Fe's mean surface energy matched measurement; other magnets' are untested."}, "notes": ["The surface stress is rough: in our test on one face of a metal, it went from 0.8 to 1.9 N/m with the mesh and the thickness.", "The moments are sizes, for each element's outermost atoms, however deep those lie. Each is within a sphere whose radius is about 0.4 of its atom's shortest bond, so a change in that bond at the face changes the value by that alone.", "The cut breaks 51.8 V–V (2.55 to 2.98 Å) and 11.5 V–Mn (2.56 to 2.98 Å) bonds per nm², for the two new faces together.", "The slab is bare and stoichiometric. A learned potential (PET-OMat) chose its cut and starting positions, from which r²SCAN relaxed it. A reconstruction may have been missed, and no other thickness was tried.", "The remaining notes are on the crystal's structure and ground state.", "r²SCAN can give a metal moments that are too large, or that the real one lacks, and can choose the wrong order."], "caution": "Some of these results are doubtful; see the notes after them.", "structure": {"cell": {"a": 13.864, "b": 4.174, "c": 5.014, "beta": 88.5}, "sites": [["V", "4i", 0.0909, 0, 0.4536], ["V", "4i", 0.1815, 0, 0.913], ["V", "4i", 0.2724, 0, 0.3633], ["V", "4i", 0.3634, 0, 0.8137], ["V", "4i", 0.4554, 0, 0.2712], ["Mn", "2a", 0, 0, 0]], "relaxed_in": "r²SCAN", "starting_structure": "a guess, made by putting other elements into another crystal's structure, and relaxing or resizing it with learned potentials", "slab": {"atoms": 66, "thickness_A": 12.5, "surface_cell": {"a": 5.01, "b": 13.86, "gamma": 88.5}}}, "values": {"surface_energy_J_per_m2": 2.49, "work_function_eV": 4.68, "tensile_surface_stress_averaged_over_directions_N_per_m": 0.4, "outer_atoms_move_out_from_slab_middle_A": {"V": {"least": -0.14, "greatest": -0.04}, "Mn": -0.11}, "moment_within_spheres_of_topmost_atoms_μB": {"V": {"least": 1.02, "greatest": 1.63}, "Mn": 3.18}, "their_moment_within_spheres_in_the_crystal_μB": {"V": {"least": 0.09, "greatest": 0.96}, "Mn": 2.12}}, "ground_state": {"method": "r²SCAN", "program": "dft", "energy_above_hull_meV_per_atom": 9, "magnetic_order": "antiferromagnetic"}, "notes_on_the_results": {"notes": ["The slab was started in the crystal's magnetic order, and no other was tried, but the spins of some V atoms near a face turned over."]}, "run_times": {"this_property": ["The learned potential PET-OMat, first guess at the structure, which DFT may not use (22 atoms): 11 s on 4 vCPUs (AMD EPYC).", "The learned potential PET-OMat, screening and relaxations of candidate slabs, 3 runs (at most 96 atoms): from 37 s (1 face) to 3.0 min (13 faces) on 16 vCPUs, summing to 4.4 min.", "r²SCAN relaxation in a fixed cell, 4 runs (spin-polarised, cell with vacuum): from 4.6 min (66 atoms, 27 k-points, 10 steps) to 34 min (88 atoms, 18 k-points, 9 steps) on 16 vCPUs, summing to 75 min.", "r²SCAN single point, 7 runs (spin-polarised): from 77 s (22 atoms, 704 k-points) to 11 min (66 atoms, 52 k-points, cell with vacuum) on 16 vCPUs, summing to 42 min.", "Together these used 32 vCPU-hours.", "These runs were for 4 cuts of its faces together."]}}